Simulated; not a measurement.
{"formula": "Mg2HgZnS4", "space_group": "I-42m", "property": "Seebeck coefficient against doping and temperature", "of": {"carriers": "electrons"}, "method": {"name": "Boltzmann equation at a constant relaxation time, on r²SCAN's bands with spin–orbit coupling", "program": "The DFT code and BoltzTraP2 26.3.1"}, "notes": ["BoltzTraP2 interpolated the bands from 156 k-points that symmetry leaves distinct, and misses further points near the edges by about 2 meV.", "Each mass is that of one parabolic band with as many electrons and the same conductivity or Seebeck coefficient.", "The values without an axis are for grains of all orientations side by side.", "While one sign of carrier conducts, the coefficient depends on how the relaxation time changes with energy, and not on its length. The second set of values has scattering in proportion to the density of states, which in doped crystals missed measurements by more, nearly always falling short, and sometimes had the wrong sign.", "The highest power factor is sought among the dopings of 10¹⁷ to 10²¹ per cm³ that give the coefficient the carriers' own sign, and leave the Fermi level within 0.5 eV of the gap.", "Doping only moves the Fermi level in the static crystal's bands, which is crude at 10²¹ per cm³. Phonon drag and polarons are left out, and whether the crystal can be so doped or so heated isn't calculated.", "The remaining notes are on the crystal's structure and ground state.", "The gap in r²SCAN is typically 20 to 30% too narrow, by our tests."], "caution": "Some of these results are doubtful; see the notes after them.", "structure": {"cell": {"a": 5.691, "c": 11.155}, "sites": [["Mg", "4d", 0, 0.5, 0.25], ["Hg", "2a", 0, 0, 0], ["Zn", "2b", 0, 0, 0.5], ["S", "8i", 0.2326, 0.2326, 0.374]], "relaxed_in": "r²SCAN", "starting_structure": "a calculated one from the Alexandria database"}, "values": {"net_doping_per_cm3": [1e+18, 1e+19, 1e+20, 1e+21], "seebeck_coefficient_microvolt_per_K": {"300 K": [-306, -131, -36, null], "600 K": [-398, -208, -70, null], "900 K": [-454, -261, -103, null]}, "seebeck_coefficient_with_scattering_by_density_of_states_microvolt_per_K": {"300 K": [-255, -91, -14, null], "600 K": [-343, -157, -31, null], "900 K": [-394, -203, -50, null]}, "seebeck_coefficient_by_axis_microvolt_per_K": {"a": {"300 K": [-306, -131, -36, null], "600 K": [-398, -209, -71, null], "900 K": [-454, -261, -104, null]}, "c": {"300 K": [-306, -131, -35, null], "600 K": [-397, -208, -69, null], "900 K": [-453, -259, -100, null]}}, "conductivity_over_relaxation_time_1e18_per_ohm_m_s": {"300 K": [0.12, 1.1, 9.1, null], "600 K": [0.11, 1.1, 8.8, null], "900 K": [0.1, 0.99, 8.5, null]}, "conductivity_over_relaxation_time_by_axis_1e18_per_ohm_m_s": {"a": {"300 K": [0.13, 1.2, 9.8, null], "600 K": [0.12, 1.1, 9.5, null], "900 K": [0.11, 1.1, 9.2, null]}, "c": {"300 K": [0.1, 0.96, 7.6, null], "600 K": [0.093, 0.9, 7.4, null], "900 K": [0.086, 0.84, 7.1, null]}}, "fermi_level_above_the_conduction_band_bottom_eV": {"300 K": [-0.02, 0.06, 0.29, null], "600 K": [-0.11, 0.03, 0.28, null], "900 K": [-0.22, -0.02, 0.26, null]}, "conductivity_mass_in_electron_masses": {"300 K": [0.24, 0.25, 0.31, null], "600 K": [0.26, 0.27, 0.32, null], "900 K": [0.28, 0.28, 0.33, null]}, "seebeck_mass_in_electron_masses": {"300 K": [0.23, 0.23, 0.26, null], "600 K": [0.24, 0.24, 0.26, null], "900 K": [0.24, 0.25, 0.27, null]}, "highest_power_factor_over_relaxation_time_1e10_W_per_m_K2_s": {"300 K": 1.9, "600 K": 5.2, "900 K": 9.3}, "doping_at_that_power_factor_per_cm3": {"300 K": 1e+19, "600 K": 3e+19, "900 K": 5e+19}, "seebeck_coefficient_at_that_power_factor_microvolt_per_K": {"300 K": -131, "600 K": -135, "900 K": -137}, "gap_of_these_bands_eV": 2.17}, "ground_state": {"method": "r²SCAN", "program": "dft", "energy_above_hull_meV_per_atom": 29, "magnetic_order": "none"}, "notes_on_the_results": {"notes": ["The bands have a gap of 2.17 eV, against a gap of 2.18 eV without spin–orbit coupling.", "Within 0.3 eV of their bottom, the conduction bands have minima at Γ (one valley).", "A null Seebeck coefficient at one doping is where the Fermi level would lie over 0.5 eV beyond the gap, which wasn't calculated."], "on_the_method": {"known_error": "In our only tests with gaps over 1 eV in r²SCAN, on three oxides and TiCoSb, whose gaps reach 2.2 eV, it fell short of all 14 measured coefficients, typically by a third."}}, "run_times": {"this_property": ["r²SCAN+SOC single point with band energies, 3 runs (8 atoms, 75 k-points): from 11 s (bands at 27 k-points) to 20 s (bands at 84 k-points) on 16 vCPUs (AMD EPYC), summing to 48 s.", "r²SCAN+SOC single point with band energies (8 atoms, 75 k-points, bands at 9 k-points): 21 s on 4 vCPUs (AMD EPYC).", "BoltzTraP2, band interpolation and Boltzmann transport (8 atoms, 14 bands, 156 irreducible k-points): 8 s on 4 vCPUs (AMD EPYC).", "BoltzTraP2, band interpolation and search for valleys (8 atoms, 14 bands, 156 irreducible k-points): 8 s on 4 vCPUs (Intel Xeon).", "Together these used 15 vCPU-minutes."]}}